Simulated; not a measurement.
{"title": "On InF₃(01-12), one In atom takes 1 HCOO in exchange for the surface's halide", "sort": "ligand exchange", "process": "A model of a step in thermal atomic layer etching. Materials and reagents are varied systematically, so this pair needn't be a known or workable etch.", "surface": "InF₃(01-12). The reacting atom is one of the top In atoms, chosen for its low coordination. It starts with 6 F as neighbours, of which no F is terminal.", "notation": "Each energy is that of its equation's right side less the left, so it's negative where energy is released. What isn't in square brackets is a gas.", "series": [{"series": "On fluorides and fluorinated surfaces, a metal atom takes 1 HCOO in exchange for the surface's halide", "what_changes": "the surface", "here": "InF₃(01-12)"}, {"series": "On InF₃(01-12), one In atom takes 1 of an anionic ligand in exchange for the surface's halide", "what_changes": "the ligand", "here": "HCOO"}, {"series": "On InF₃(01-12), one In atom takes one HCOO after another", "what_changes": "their number", "here": 1}], "method": {"slab": "The slab was cut from the crystal, at r²SCAN+rVV10's lattice, as a stoichiometric and nonpolar one whose ending the learned potential PET-MAD chose. Both its sides were relaxed in r²SCAN+rVV10 before its lowest atoms were held. As it relaxed, the face rebuilt itself, so that its top octahedra share edges in pairs, and none has a terminal F. For this record DFT relaxed all but the 24 held atoms of the slab's 96 (In₂₄F₇₂), in a periodic cell of 11.46 by 11.74 Å at 61° (1.17 nm²) that is 30 Å high.", "dft": "Plane-wave PAW DFT in our DFT code, with a cutoff of 570 eV (around which the plane waves fade out), the Γ point alone, Gaussian smearing of 0.02 eV and a dipole correction. Each gas is one molecule in a box, at the same cutoff. Structures were converged on r²SCAN+rVV10's own forces, to 0.03 eV/Å unless a doubt says otherwise, by our optimiser, in which a learned potential only chooses the next point. Each energy is then a single point with a search for lower electronic states, magnetic ones included. The values in HSE06-D3(BJ), rev-vdW-DF2, RPBE and ωB97M-V are such single points on r²SCAN+rVV10's structures, and not those methods' own minima or saddles. RPBE has no dispersion term, so can put a state that dispersion binds, as it does a large adsorbed molecule, far too high.", "search": "Each changed surface was searched with the potential PET-MAD-S 1.6, learned from r²SCAN without spin, with D3(BJ) added, in 144 to 480 relaxations from random starts, short hot dynamics, ligands placed anew and hops of anions. Only forms in which every ligand is whole and bonded to the reacting atom, and no other metal atom has moved by over 1.6 Å, were counted. Those counts include a deeper search, from new starts and with more moves of anions, for the surface without its In atom and 3 F. The vacancy was also searched without the limit on moves, which found nothing over 0.1 eV below the given form. More starts were then made from these states' forms and their relatives' (with other ligands, or more or fewer, on this slab or a like one), and most were first relaxed and ranked with a second learned potential. Such a start led DFT to the given form of [the surface without its In atom and 3 F]. This record's counts and times leave out that ranking, and the starts that weren't kept. Molecules' shapes and spins were searched with the learned potential OrbMol-v2. DFT relaxed the lowest one or few of each, and its own lowest is given. A lower form may exist.", "crystal": "The bulk crystal is InF₃ in the space group R-3c, relaxed in r²SCAN+rVV10, with a 5×5×5 mesh of k-points."}, "known_errors": ["This sort missed our check against the temperatures at which chlorosilanes and TiCl₄ begin to etch fluoride powders, which tests only an order. Over 17 cases, the energy of an atom's whole removal from one flat face in r²SCAN+rVV10 put 28 of 38 like pairs (74%) in the measured order, where the mark was 75% and chance gives 50%. Those cases rest on seven slabs, and no other ligand or sort of surface was tested.", "A search with twice the effort and another seed led DFT to a form of one of the changed surfaces over 0.1 eV lower in 11 of 46 repeated cases (by up to 1.33 eV). Those repeats were made without any deeper search. On halides, slabs with 1.5 to 2.1 times the atoms changed 12 cases' energies by 0.076 eV on average (2.1% of their mean size), and by at most 0.22. VASP, on the same structures and where it found the same total moments, changed 26 cases' energies by 0.035 eV on average (1.3% of their mean size), and by at most 0.18. A finer k-mesh changed 24 cases' energies by 0.007 eV on average (0.2% of their mean size), and by at most 0.08.", "With two or more ligands on the atom, one search alone can miss a far lower form. ", "Molecules and crystals passed our check of the changes between like cases, against measured or tabulated enthalpies, which include the vibrations that these energies lack. r²SCAN+rVV10's mean errors, with their shares of the enthalpies' mean size, were 0.17 eV (5%) for 19 sublimations of halides, 0.10 eV (9%) for 13 gaseous dimers and adducts, 0.31 eV (33%) for 9 gas reactions that each exchange two to four F for Cl (half of it from InF₃ alone) and 0.33 eV (35%) for 4 reactions that form gaseous acetylacetonates. In the first two groups its values mostly lie above the enthalpies. On r²SCAN+rVV10's structures the four shares were 4, 8, 50 and 52% in HSE06-D3(BJ); 11, 10, 39 and 46% in rev-vdW-DF2; 43, 42, 41 and 53% in RPBE; 4, 5, 35 and 24% in ωB97M-V.", "Energies are electronic ones, extrapolated to no smearing, with no zero-point, thermal or entropy terms and no spin–orbit coupling. They hold for this slab and coverage, and the slab's size wasn't varied for this case.", "These are differences between minima. No barrier was calculated, nor any decomposition of the ligands, and each gas is the one written molecule, though some would condense or form larger ones."], "values": [{"quantity": "energy to take up the last ligand from its acid", "definition": "[the starting surface] + HCOOH → [the surface with 1 HCOO on its In atom and 1 F fewer] + HF", "eV": {"r²SCAN+rVV10": -0.64, "HSE06-D3(BJ)": -0.67, "rev-vdW-DF2": -0.59, "RPBE": -0.3, "ωB97M-V": -0.65}, "agreement": "The 4 methods with dispersion agree on the sign, and span 0.08 eV, or 13% of r²SCAN+rVV10's value. RPBE, without dispersion, has the same sign as r²SCAN+rVV10."}, {"quantity": "energy for the atom to leave with its ligands", "definition": "[the surface with 1 HCOO on its In atom and 1 F fewer] → [the surface without its In atom and 3 F] + InF₂(HCOO)", "eV": {"r²SCAN+rVV10": 4.86, "HSE06-D3(BJ)": 4.48, "rev-vdW-DF2": 3.88, "RPBE": 2.36, "ωB97M-V": 4.71}, "agreement": "The 4 methods with dispersion agree on the sign, and span 0.98 eV, or 20% of r²SCAN+rVV10's value. RPBE, without dispersion, has the same sign as r²SCAN+rVV10."}, {"quantity": "energy for the atom to leave as its plain halide", "definition": "[the starting surface] → [the surface without its In atom and 3 F] + InF₃", "eV": {"r²SCAN+rVV10": 4.86, "HSE06-D3(BJ)": 4.41, "rev-vdW-DF2": 3.85, "RPBE": 2.49, "ωB97M-V": 4.68}, "agreement": "The 4 methods with dispersion agree on the sign, and span 1.01 eV, or 21% of r²SCAN+rVV10's value. RPBE, without dispersion, has the same sign as r²SCAN+rVV10."}, {"quantity": "energy of the whole removal from this site", "definition": "[the starting surface] + HCOOH → [the surface without its In atom and 3 F] + InF₂(HCOO) + HF", "eV": {"r²SCAN+rVV10": 4.21, "HSE06-D3(BJ)": 3.81, "rev-vdW-DF2": 3.29, "RPBE": 2.06, "ωB97M-V": 4.06}, "agreement": "The 4 methods with dispersion agree on the sign, and span 0.92 eV, or 22% of r²SCAN+rVV10's value. RPBE, without dispersion, has the same sign as r²SCAN+rVV10."}, {"quantity": "energy of the whole removal from the bulk crystal", "definition": "[one In atom's share of the bulk crystal] + HCOOH → InF₂(HCOO) + HF", "eV": {"r²SCAN+rVV10": 3.02, "HSE06-D3(BJ)": 2.73, "rev-vdW-DF2": 2.38, "RPBE": 1.52, "ωB97M-V": 2.89}, "agreement": "The 4 methods with dispersion agree on the sign, and span 0.64 eV, or 21% of r²SCAN+rVV10's value. RPBE, without dispersion, has the same sign as r²SCAN+rVV10."}], "states": {"about": "All of these are r²SCAN+rVV10's, unless a key names another method. An atom's number is its place in the cell, and a bonded neighbour is any atom within about 1.3 times the sum of the covalent radii. A slab's gap and edges are those of the whole thin slab at its k-points, surface states and underside included, so they aren't the material's own. Where a molecule has no bound empty level, its LUMO is a state of its box. The dipole is the whole cell's, and is positive where its positive end is on top. Numbers differ from state to state. Positions are those of the reacting atom, its ligands and their bonded neighbours, or of the atoms around a vacancy, with the vacuum along +z.", "each": [{"state": "the starting surface", "formula": "In₂₄F₇₂", "bonded_neighbours_Å": {"In22": "F41 2.08, F42 2.08, F74 2.09, F86 2.09, F88 2.10, F91 2.13"}, "bonds_that_tie_it_to_the_surface_Å": {"In22": [2.08, 2.08, 2.09, 2.09, 2.1, 2.13]}, "bader_charges_e": {"In22": 2.23}, "gap_eV": {"r²SCAN+rVV10": 4.75, "HSE06-D3(BJ)": 6.19}, "band_edges_from_the_vacuum_eV": {"r²SCAN+rVV10": {"highest_filled": -9.62, "lowest_empty": -4.87}, "HSE06-D3(BJ)": {"highest_filled": -10.73, "lowest_empty": -4.55}}, "dipole_e_Å": -0.01, "positions_Å": "In22 2.01 -0.08 14.93; F41 0.46 1.10 15.64; F42 1.37 0.62 13.08; F74 3.32 1.38 15.64; F86 3.42 -1.03 13.72; F88 0.45 -1.48 14.90; F91 3.22 -1.28 16.20"}, {"state": "the surface with 1 HCOO on its In atom and 1 F fewer", "formula": "In₂₄CHO₂F₇₁", "other_starts_relaxed_by_dft_lie_higher_by_eV": [0.49, 0.5], "bonded_neighbours_Å": {"In22": "F41 2.06, F86 2.07, F42 2.07, F88 2.10, F74 2.12, O96 2.12"}, "bonds_that_tie_it_to_the_surface_Å": {"In22": [2.06, 2.07, 2.07, 2.1, 2.12]}, "ligands'_bonds_to_metal_atoms_Å": ["HCOO: O96–In22 2.12, O98–In24 2.12"], "rise_from_its_starting_place_Å": 0.05, "bader_charges_e": {"In22": 2.22, "O96": -1.25, "O98": -1.24, "sum over the ligands": -0.65}, "gap_eV": {"r²SCAN+rVV10": 3.84, "HSE06-D3(BJ)": 5.02}, "band_edges_from_the_vacuum_eV": {"r²SCAN+rVV10": {"highest_filled": -8.38, "lowest_empty": -4.53}, "HSE06-D3(BJ)": {"highest_filled": -9.22, "lowest_empty": -4.21}}, "dipole_e_Å": 0.17, "positions_Å": "In22 1.86 -0.05 14.98; In24 4.51 -2.60 14.93; F41 0.24 1.05 15.62; F42 1.44 0.65 13.08; F74 3.29 1.39 15.60; F86 3.45 -1.04 14.10; F88 0.38 -1.52 14.68; O96 2.23 -0.89 16.90; C97 3.28 -1.33 17.43; O98 4.31 -1.79 16.88; H99 3.30 -1.31 18.53"}, {"state": "HCOOH", "formula": "CH₂O₂", "bonded_neighbours_Å": {"H1": "O2 0.97"}, "bader_charges_e": {"H1": 0.59, "O4": -1.21}}, {"state": "HF", "formula": "HF", "bonded_neighbours_Å": {"H1": "F2 0.92"}, "bader_charges_e": {"H1": 0.72, "F2": -0.72}}, {"state": "the surface without its In atom and 3 F", "formula": "In₂₃F₆₉", "other_starts_relaxed_by_dft_lie_higher_by_eV": [0.22, 0.49, 0.71, 0.75], "bonded_neighbours_Å": {"F41": "In21 2.05, In8 2.10", "In21": "F40 1.93, F34 2.05, F41 2.05, F81 2.09, F69 2.09", "F40": "In21 1.93", "F84": "In9 2.07, In23 2.17", "F72": "In20 2.10, In17 2.14", "In23": "F59 2.07, F75 2.09, F68 2.10, F87 2.10, F74 2.15, F84 2.17", "F87": "In23 2.10, In9 2.14", "In9": "F84 2.07, F77 2.09, F82 2.10, F88 2.10, F43 2.10, F87 2.14"}, "gap_eV": {"r²SCAN+rVV10": 3.93, "HSE06-D3(BJ)": 5.39}, "dipole_e_Å": -0.36, "positions_Å": "In9 -5.19 -0.58 14.92; In21 -0.12 1.24 14.42; In23 -7.16 -3.26 14.96; F40 -0.06 1.31 16.34; F41 1.30 0.51 13.12; F72 3.00 3.24 15.85; F84 -6.94 -1.30 14.07; F87 -6.02 -2.05 16.24"}, {"state": "InF₂(HCOO)", "formula": "InCHO₂F₂", "bonded_neighbours_Å": {"In1": "F2 1.93, F3 1.93, O6 2.18, O4 2.19, C5 2.50"}, "bader_charges_e": {"In1": 2.01, "F2": -0.7, "F3": -0.7, "O4": -1.2, "O6": -1.2}, "homo_lumo_gap_eV": {"r²SCAN+rVV10": 5.44, "HSE06-D3(BJ)": 6.67}, "positions_Å": "In1 8.57 9.72 7.95; F2 8.72 10.57 9.67; F3 9.13 10.62 6.34; O4 8.89 7.56 7.96; C5 7.64 7.40 7.80; O6 6.86 8.39 7.72; H7 7.23 6.39 7.74"}, {"state": "InF₃", "formula": "InF₃", "bonded_neighbours_Å": {"In1": "F4 1.92, F3 1.92, F2 1.92"}, "bader_charges_e": {"In1": 2.05, "F4": -0.68}}]}, "run_times": ["r²SCAN+rVV10 relaxation in our DFT code, with the learned potential PET-MAD choosing the steps, 14 runs (92 to 99 atoms): 27 to 79 s each on 16 vCPUs (AMD EPYC, AMD EPYC 9755, Intel Xeon).", "r²SCAN+rVV10 single point in our DFT code, with a search for lower electronic states, 14 runs (92 to 99 atoms): 34 to 143 s each on 16 vCPUs (AMD EPYC, AMD EPYC 9755, Intel Xeon).", "search for low forms with the learned potential PET-MAD and D3(BJ), 5 runs (92 to 99 atoms): 712 to 2,732 s each on 16 vCPUs (AMD EPYC).", "search for low forms with the learned potential PET-MAD and D3(BJ) (96 atoms): 1,426 s on 32 vCPUs (AMD EPYC).", "rev-vdW-DF2 single point in our DFT code, with a search for lower electronic states, 4 runs (92 to 99 atoms): 29 to 117 s each on 16 vCPUs (AMD EPYC, AMD EPYC 9755, Intel Xeon).", "RPBE single point in our DFT code, with a search for lower electronic states, 4 runs (92 to 99 atoms): 19 to 90 s each on 16 vCPUs (AMD EPYC, AMD EPYC 9755, Intel Xeon).", "HSE06-D3(BJ) single point in our DFT code, with a search for lower electronic states, 2 runs (92 to 96 atoms): 15 s each on one H200.", "ωB97M-V single point in our DFT code, with a search for lower electronic states, 2 runs (92 to 96 atoms): 20 to 52 s each on one H200.", "HSE06-D3(BJ) single point in our DFT code, with a search for lower electronic states (99 atoms): 184 s on 16 vCPUs (AMD EPYC).", "ωB97M-V single point in our DFT code, with a search for lower electronic states (99 atoms): 1,912 s on 16 vCPUs (Intel Xeon).", "search for a molecule's low forms with the learned potential OrbMol-v2, 4 runs (2 to 7 atoms): 11 to 20 s each on 8 vCPUs (AMD EPYC).", "r²SCAN+rVV10 relaxation of a molecule in our DFT code, with the learned potential OrbMol-v2 choosing the steps, 4 runs (2 to 7 atoms): 12 to 66 s each on 16 vCPUs (AMD EPYC, Intel Xeon).", "r²SCAN+rVV10 single point of a molecule in our DFT code, with a search for lower electronic states, 4 runs (2 to 7 atoms): 32 to 138 s each on 8 vCPUs (AMD EPYC, Intel Xeon).", "rev-vdW-DF2 single point of a molecule in our DFT code, with a search for lower electronic states, 4 runs (2 to 7 atoms): 18 to 67 s each on 8 vCPUs (AMD EPYC, AMD EPYC 9755).", "RPBE single point of a molecule in our DFT code, with a search for lower electronic states, 4 runs (2 to 7 atoms): 9 to 25 s each on 8 vCPUs (AMD EPYC, AMD EPYC 9755).", "HSE06-D3(BJ) single point of a molecule in our DFT code, with a search for lower electronic states, 3 runs (2 to 5 atoms): 19 to 28 s each on 8 vCPUs (AMD EPYC).", "ωB97M-V single point of a molecule in our DFT code, with a search for lower electronic states, 3 runs (2 to 5 atoms): 58 to 72 s each on 8 vCPUs (AMD EPYC).", "HSE06-D3(BJ) single point in our DFT code, with a search for lower electronic states (92 atoms): 12 s on one H100.", "ωB97M-V single point in our DFT code, with a search for lower electronic states (92 atoms): 25 s on one H100.", "HSE06-D3(BJ) single point of a molecule in our DFT code, with a search for lower electronic states (7 atoms): 42 s on 16 vCPUs (Intel Xeon).", "ωB97M-V single point of a molecule in our DFT code, with a search for lower electronic states (7 atoms): 101 s on 16 vCPUs (AMD EPYC).", "r²SCAN+rVV10 single point of the bulk crystal in our DFT code, with a search for lower electronic states (8 atoms): 4 s on 16 vCPUs (AMD EPYC).", "rev-vdW-DF2 single point of the bulk crystal in our DFT code, with a search for lower electronic states (8 atoms): 5 s on 16 vCPUs (AMD EPYC).", "RPBE single point of the bulk crystal in our DFT code, with a search for lower electronic states (8 atoms): 4 s on 16 vCPUs (AMD EPYC).", "HSE06-D3(BJ) single point of the bulk crystal in our DFT code, with a search for lower electronic states (8 atoms): 83 s on 16 vCPUs (AMD EPYC).", "ωB97M-V single point of the bulk crystal in our DFT code, with a search for lower electronic states (8 atoms): 22 s on one H200."]}